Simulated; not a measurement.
{"material": "amorphous SiO₂/largely crystalline HfO₂ with an oxide layer of 75% Ba and 25% Dy", "family": "dipole layers between amorphous silica and largely crystalline hafnia", "design": {"dopant": "Ba", "codopant": "Dy", "share": 25}, "added_cations_1e14_per_cm2": {"Ba": 5.44, "Dy": 1.81}, "method": "Learned potentials made this structure. NEP89 quenched the two films, and PET-MAD relaxed them, and then, with every mass set to 25 u, melted the middle of the stack at 5000 K, held it at 3200 K for 4.5 ps, cooled it to 1400 K in 9 ps and then to 100 K, and relaxed it. r²SCAN in our DFT code at 500 eV (PAW, Γ point, dipole correction) then relaxed it for up to 12 steps, towards 0.12 eV/Å. Atoms tagged 0 stayed where the potentials put them, and those tagged 2 moved as one body. The undoped stacks' and crystalline oxides' values were calculated beforehand in our DFT code, with the same PAW files. A threshold shift is the vacuum step of a blank, which is the same stack with a layer of HfO₂, less this stack's. The learned potential is poor for open 4f shells, so it melted Y in place of Dy, and only the DFT relaxation tells the two apart. There Dy is trivalent, with its 4f electrons held in the core, so their levels are left out of the gap.", "check_against_measurements": "This method missed its check: for six elements, differences between mean shifts were 0.32 V off, where 0.25 was allowed and predicting no change gives 0.44. That supports a large change's direction, and not its size. The other quantities are unchecked. No measured shift was compared for Ba. Measured with Dy alone, in other stacks: about −0.25 V from a 1 nm cap, of which an unknown share reached the interface (Van Elshocht et al., Journal of Vacuum Science and Technology B 27, 209, 2009).", "limits": "There is no silicon channel, gate metal or fixed charge, and the layer was put at the interface by hand. The potentials have no explicit long-range electrostatics. PET-MAD's energies favour large dipoles more than r²SCAN's do, so it probably exaggerates differences between layers. The slab's free faces can set its gap. The melt's height is fixed by an assumed volume for each oxide, which the added thickness mostly repeats.", "note": "This is one small glass. Its step scatters from glass to glass by 0.6 to 1.2 V, depending on the layer, so only the mean of many is a prediction. A state's shares are as our DFT code divides it among the atoms, and another division would give other shares.", "caution": "Some of these results are doubtful; see the notes after them.", "zero_of_the_shifts": "The blank only adds HfO₂ to HfO₂, which should shift nothing, yet its vacuum step lies 0.26 ± 0.05 V from that of the stack with no layer, for an unknown cause. So the zero of these shifts is unsure by about that much, and those from the blank were mostly more negative than the measured ones.", "threshold_shift_of_all_cells_V": {"mean": -1.202, "standard_error": 0.08, "cells": 128, "mean_from_the_stack_with_no_layer": -0.937}, "r2SCAN": {"vacuum_step_hafnia_less_silica_eV": -0.804, "slab_gap_eV": 3.755, "highest_filled_state_shares": {"O": 0.94, "Si": 0.0, "Hf": 0.03, "Dy": 0.0, "Ba": 0.03}, "lowest_empty_state_shares": {"O": 0.4, "Si": 0.0, "Hf": 0.59, "Dy": 0.01, "Ba": 0.0}, "threshold_shift_V": -0.898, "largest_force_left_eV_per_angstrom": 0.108, "dopants": {"Ba": {"effective_coordination_number": 5.21, "oxygen_bond_angstrom": 2.686, "share_of_its_oxygens_on_Si": 0.48, "share_of_its_oxygens_on_Hf": 0.63}, "Dy": {"effective_coordination_number": 4.94, "oxygen_bond_angstrom": 2.261, "share_of_its_oxygens_on_Si": 0.45, "share_of_its_oxygens_on_Hf": 0.45}}, "Si_O_Si_bridges": 43, "oxygens_on_one_Si": 10, "O_O_bonds": 0}, "structure_from_the_learned_potentials": {"cell_angstrom": [10.5, 10.5, 30.0], "elements": "O O O O O Si Si Si Si O Si Si O O O O O O O O Si Si O O Si Si O O O O Si O O Si Si O O Si O O Si Si Si Si O Si O O O O O O Si Si O O O Si O O O O O Si O O O O O Si O O Hf O Hf Hf Hf Hf O O O O O O O O O O O Hf O O O O O O O O O O O O O O Hf Hf Hf O O O O O Hf Hf Hf O O O O O Hf Hf Hf Hf Hf Hf O Hf O Hf Hf O O O O O Hf Hf O O Hf O O O O Dy O Ba O Dy O Ba O O Ba Ba O O Ba O Ba", "tags": "01101001111001001110010101100011110000111111101110000111000000000011100122111121112121122122212112121221121221212121121212212222112211112122211211111111111111111", "positions_angstrom": [[1.5, 6.109, 8.827], [8.47, 3.829, 10.581], [7.796, 1.836, 12.064], [9.453, 1.032, 5.501], [10.336, 7.655, 13.044], [4.208, 8.184, 6.506], [9.647, 2.476, 6.296], [9.312, 7.788, 16.576], [0.794, 8.137, 11.88], [3.726, 9.495, 10.866], [7.137, 4.077, 9.711], [3.072, 6.487, 8.694], [7.533, 4.379, 8.197], [9.473, 5.064, 12.62], [8.498, 3.562, 5.882], [2.8, 2.696, 7.82], [2.065, 1.604, 10.041], [0.04, 1.593, 11.932], [5.289, 6.479, 12.42], [9.347, 2.106, 7.859], [7.524, 4.675, 6.61], [9.761, 4.667, 11.099], [7.769, 8.031, 7.939], [0.656, 3.821, 10.871], [6.704, 9.218, 7.969], [0.145, 6.898, 9.2], [8.921, 10.066, 12.49], [3.265, 4.152, 5.735], [8.193, 6.123, 6.226], [9.105, 8.671, 5.699], [1.327, 2.395, 11.272], [3.884, 8.878, 13.562], [9.083, 0.612, 10.007], [6.323, 1.853, 11.36], [9.963, 10.041, 6.012], [0.976, 9.902, 5.492], [5.645, 8.907, 6.784], [2.952, 1.328, 8.684], [5.906, 0.317, 11.16], [2.498, 2.536, 12.422], [4.857, 5.77, 11.044], [3.043, 8.946, 12.225], [9.09, 0.853, 11.605], [3.881, 3.411, 12.622], [0.387, 8.103, 10.292], [2.338, 2.895, 6.263], [5.277, 2.512, 12.412], [3.911, 6.659, 10.075], [6.218, 5.264, 10.295], [3.351, 7.867, 7.859], [0.69, 3.065, 6.131], [9.98, 10.101, 7.634], [4.397, 5.188, 6.374], [4.937, 10.145, 10.048], [5.856, 9.046, 9.34], [3.902, 4.473, 11.389], [5.934, 4.643, 6.17], [2.359, 10.478, 6.108], [3.961, 5.355, 7.942], [3.424, 9.337, 5.686], [2.252, 0.192, 7.74], [2.692, 1.472, 5.513], [4.458, 0.77, 8.948], [8.807, 7.499, 6.832], [10.143, 7.243, 7.696], [4.354, 6.725, 5.759], [1.511, 9.625, 12.232], [9.718, 5.886, 10.022], [6.34, 2.668, 9.962], [9.003, 0.622, 8.416], [7.481, 0.161, 7.986], [2.32, 7.431, 12.039], [3.93, 4.974, 24.079], [5.08, 3.223, 24.503], [5.46, 8.561, 20.24], [0.342, 0.008, 17.795], [10.233, 6.033, 14.418], [7.028, 1.013, 16.846], [10.33, 3.232, 24.507], [8.693, 7.584, 18.068], [3.877, 7.272, 20.323], [5.499, 5.075, 19.565], [2.638, 3.23, 24.454], [1.576, 5.507, 14.333], [5.401, 4.974, 22.69], [2.359, 5.082, 19.175], [1.405, 3.228, 20.927], [5.4, 8.476, 22.687], [10.327, 10.231, 24.502], [5.458, 1.392, 19.713], [7.885, 10.23, 24.453], [7.927, 8.479, 22.496], [5.401, 1.477, 22.684], [6.668, 2.955, 20.864], [2.636, 10.227, 24.45], [1.456, 10.202, 20.957], [5.706, 8.67, 18.395], [2.68, 1.482, 22.495], [0.154, 6.928, 16.199], [2.678, 8.481, 22.49], [9.239, 5.816, 20.179], [5.078, 10.226, 24.5], [5.075, 6.724, 24.502], [1.447, 8.909, 18.533], [3.786, 4.894, 20.427], [1.266, 10.232, 22.977], [2.366, 1.447, 20.341], [7.929, 4.978, 22.498], [10.326, 6.728, 24.503], [6.823, 7.057, 20.726], [7.884, 6.732, 24.453], [1.287, 1.497, 18.771], [6.519, 3.226, 22.978], [8.55, 1.362, 20.447], [1.269, 3.232, 22.979], [3.984, 2.781, 20.147], [9.267, 3.21, 20.198], [7.93, 1.482, 22.497], [6.564, 10.319, 20.839], [7.888, 3.23, 24.454], [0.347, 4.637, 19.83], [3.928, 8.475, 24.076], [9.178, 8.479, 24.081], [7.508, 4.71, 20.114], [6.515, 6.726, 22.978], [9.182, 4.978, 24.082], [2.634, 6.731, 24.446], [3.934, 1.476, 24.078], [1.032, 6.884, 20.822], [9.0, 3.455, 16.998], [6.517, 10.227, 22.977], [0.15, 8.481, 22.691], [4.123, 6.677, 15.885], [7.371, 1.406, 18.896], [3.986, 10.428, 20.07], [4.09, 4.137, 14.021], [9.182, 1.481, 24.082], [2.171, 8.406, 20.27], [0.152, 1.485, 22.691], [2.679, 4.976, 22.493], [1.264, 6.73, 22.974], [5.186, 1.223, 17.753], [0.142, 4.178, 17.936], [0.15, 4.98, 22.689], [9.625, 9.378, 16.438], [3.532, 6.407, 13.913], [7.197, 2.75, 15.97], [6.272, 6.481, 17.251], [9.275, 1.446, 17.046], [8.967, 7.989, 20.198], [8.301, 7.223, 15.355], [3.879, 9.518, 16.591], [9.369, 4.368, 15.286], [9.458, 10.234, 19.789], [6.923, 8.77, 13.573], [7.176, 4.077, 13.84], [7.744, 4.458, 18.176], [1.613, 0.245, 16.348], [2.39, 4.531, 16.623], [6.449, 10.172, 15.584], [0.211, 0.08, 14.379]]}, "structure_after_r2SCAN": {"cell_angstrom": [10.5, 10.5, 30.0], "elements": "O O O O O Si Si Si Si O Si Si O O O O O O O O Si Si O O Si Si O O O O Si O O Si Si O O Si O O Si Si Si Si O Si O O O O O O Si Si O O O Si O O O O O Si O O O O O Si O O Hf O Hf Hf Hf Hf O O O O O O O O O O O Hf O O O O O O O O O O O O O O Hf Hf Hf O O O O O Hf Hf Hf O O O O O Hf Hf Hf Hf Hf Hf O Hf O Hf Hf O O O O O Hf Hf O O Hf O O O O Dy O Ba O Dy O Ba O O Ba Ba O O Ba O Ba", "tags": "01101001111001001110010101100011110000111111101110000111000000000011100122111121112121122122212112121221121221212121121212212222112211112122211211111111111111111", "positions_angstrom": [[1.5, 6.109, 8.827], [8.549, 3.77, 10.493], [7.83, 1.818, 12.056], [9.453, 1.032, 5.501], [10.274, 7.594, 12.928], [4.208, 8.184, 6.506], [9.647, 2.476, 6.296], [9.462, 7.583, 16.486], [0.761, 8.195, 11.846], [3.694, 9.547, 10.849], [7.174, 4.053, 9.708], [3.072, 6.487, 8.694], [7.533, 4.379, 8.197], [9.462, 4.986, 12.56], [8.498, 3.562, 5.882], [2.8, 2.696, 7.82], [2.089, 1.616, 10.043], [0.067, 1.681, 11.895], [5.38, 6.535, 12.34], [9.347, 2.106, 7.859], [7.524, 4.675, 6.61], [9.797, 4.651, 11.036], [7.769, 8.031, 7.939], [0.728, 3.876, 10.807], [6.704, 9.218, 7.969], [0.155, 6.924, 9.2], [9.064, 10.076, 12.452], [3.265, 4.152, 5.735], [8.193, 6.123, 6.226], [9.105, 8.671, 5.699], [1.375, 2.452, 11.253], [3.888, 8.883, 13.511], [9.1, 0.616, 9.998], [6.348, 1.833, 11.365], [9.963, 10.041, 6.012], [0.976, 9.902, 5.492], [5.645, 8.907, 6.784], [2.952, 1.328, 8.684], [5.938, 0.302, 11.138], [2.538, 2.604, 12.407], [4.931, 5.784, 10.997], [3.005, 8.998, 12.209], [9.152, 0.882, 11.587], [3.946, 3.441, 12.616], [0.378, 8.168, 10.242], [2.338, 2.895, 6.263], [5.299, 2.477, 12.418], [3.943, 6.659, 10.056], [6.298, 5.277, 10.272], [3.351, 7.867, 7.859], [0.69, 3.065, 6.131], [9.98, 10.101, 7.634], [4.397, 5.188, 6.374], [4.936, 10.147, 10.047], [5.845, 9.04, 9.332], [3.999, 4.48, 11.364], [5.934, 4.643, 6.17], [2.359, 10.478, 6.108], [3.961, 5.355, 7.942], [3.424, 9.337, 5.686], [2.252, 0.192, 7.74], [2.692, 1.472, 5.513], [4.458, 0.77, 8.948], [8.807, 7.499, 6.832], [10.143, 7.243, 7.696], [4.354, 6.725, 5.759], [1.472, 9.672, 12.252], [9.719, 5.919, 10.024], [6.355, 2.665, 9.975], [9.003, 0.622, 8.416], [7.481, 0.161, 7.986], [2.292, 7.494, 11.969], [4.256, 4.651, 23.912], [5.406, 2.9, 24.336], [5.741, 8.288, 20.061], [0.617, -0.332, 17.693], [10.328, 5.94, 14.272], [7.352, 0.778, 16.689], [10.655, 2.91, 24.34], [8.854, 7.331, 17.966], [4.182, 6.99, 20.141], [5.786, 4.776, 19.414], [2.963, 2.908, 24.287], [1.686, 5.55, 14.076], [5.726, 4.651, 22.522], [2.666, 4.798, 19.072], [1.724, 2.898, 20.76], [5.725, 8.153, 22.52], [10.652, 9.909, 24.335], [5.793, 1.091, 19.554], [8.21, 9.907, 24.286], [8.252, 8.157, 22.328], [5.726, 1.154, 22.518], [6.989, 2.642, 20.692], [2.961, 9.904, 24.283], [1.788, 9.881, 20.789], [5.978, 8.402, 18.222], [3.005, 1.16, 22.328], [0.32, 6.744, 16.107], [3.003, 8.158, 22.323], [9.53, 5.554, 20.046], [5.403, 9.903, 24.333], [5.4, 6.401, 24.335], [1.72, 8.561, 18.373], [4.097, 4.532, 20.296], [1.591, 9.91, 22.81], [2.687, 1.127, 20.171], [8.254, 4.656, 22.331], [10.651, 6.406, 24.336], [7.116, 6.753, 20.56], [8.209, 6.41, 24.286], [1.617, 1.153, 18.599], [6.844, 2.904, 22.811], [8.876, 1.09, 20.294], [1.594, 2.91, 22.812], [4.309, 2.461, 20.0], [9.572, 2.943, 20.052], [8.255, 1.159, 22.33], [6.898, 10.002, 20.674], [8.213, 2.907, 24.287], [0.652, 4.383, 19.748], [4.253, 8.152, 23.909], [9.504, 8.156, 23.914], [7.8, 4.446, 19.969], [6.84, 6.403, 22.811], [9.507, 4.656, 23.915], [2.959, 6.408, 24.279], [4.259, 1.153, 23.911], [1.34, 6.551, 20.665], [9.3, 3.265, 16.872], [6.842, 9.905, 22.81], [0.475, 8.158, 22.524], [4.271, 6.711, 15.758], [7.711, 1.095, 18.735], [4.328, 10.123, 19.906], [4.197, 4.189, 13.995], [9.507, 1.159, 23.915], [2.471, 8.074, 20.105], [0.477, 1.162, 22.524], [3.004, 4.653, 22.326], [1.589, 6.407, 22.807], [5.519, 0.969, 17.601], [0.4, 4.009, 17.847], [0.475, 4.657, 22.522], [9.734, 9.183, 16.363], [3.643, 6.479, 13.79], [7.493, 2.537, 15.849], [6.444, 6.214, 17.133], [9.624, 1.265, 16.862], [9.215, 7.707, 20.077], [8.467, 6.993, 15.258], [4.148, 9.399, 16.382], [9.657, 4.184, 15.165], [9.779, 9.956, 19.637], [7.204, 8.568, 13.413], [7.285, 3.966, 13.859], [8.023, 4.243, 18.035], [1.785, -0.118, 16.164], [2.446, 4.826, 16.493], [6.758, 10.01, 15.369], [0.188, 0.329, 14.433]]}, "notes_on_the_results": {"known_limit": "Where our DFT code holds a lanthanide's 4f shell in the core, it uses pslibrary's PAW files with an added f projector. That projector was set by agreement with VASP, so a repeat in VASP isn't wholly independent. "}, "run_times": ["melt and quench of 2 cells with the learned potential PET-MAD, 64 runs (161 atoms): 2,192 to 5,043 s each on 4 vCPUs (AMD EPYC, Intel Xeon).", "r²SCAN relaxation in our DFT code, 128 runs (161 atoms): 113 to 1,314 s each on 16 vCPUs (AMD EPYC, Intel Xeon).", "HSE06 single point in our DFT code, 4 runs (161 atoms): 537 to 1,134 s each on 16 vCPUs (AMD EPYC, Intel Xeon)."]}